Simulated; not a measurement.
{"formula": "BaGeOF4", "space_group": "Pbcm", "property": "doping limits", "method": {"name": "r²SCAN supercells of the charged native defects, at one k-point, corrected for their size, and set against HSE06's band edges", "program": "VASP 6.6.1, with our DFT code for the band edges and the permittivity, and pydefect 0.10.1 for the correction", "known_error": "Where two crystals' limits differed by 0.75 eV or more, the one with the lower value had reached the higher measured carrier density in 26 of 26 p-type pairs, mostly against three oxides, and 36 of 47 n-type ones, and in wide gaps the limits can be too hopeful by 0.7 eV or more."}, "notes": ["The limits are from vacancies of Ba, Ge, O and F; interstitial Ba, Ge, O and F; the antisites F on O, F on Ba, F on Ge, O on Ba, O on Ge, Ba on F, Ba on O, Ge on F, Ge on O, Ge on Ba and O on F. Net charges are in brackets, with any spin. With its electrons paired, each is taken at its usual charges, or, if it has none, at growing charges of both signs, up to one that is too great for it, and beyond 4 only as far as its ions' full charges lead. Unpaired electrons are tried where one of those states has a level for them. A listed state needn't be the defect's stable one anywhere in the gap, and at a high charge may include carriers that the host traps beside it. The supercell has 112 atoms, and its images lie 10.7 Å apart. There, at one mean-value k-point, away from Γ, VASP relaxed 158 defect structures with PBEsol, and then, with r²SCAN, each defect's best at each charge that it held. A relaxation stops, often at its first step in the second functional, once it is predicted to gain under 4 meV more in the first or 8 meV in the second, and that gain is counted. One that runs out of steps may have up to 50 meV left. The size correction (after Kumagai and Oba) uses a static permittivity of 8.7 to 11.4 by axis.", "A limit is the Fermi level at which the first of these native defects costs nothing, and says nothing of whether a dopant dissolves or is shallow. The growth may be as rich in F as the element is at 0 K, and isn't limited by the hot gas.", "The remaining notes are on the crystal's structure and ground state.", "The gap of a halide in r²SCAN is typically 25 to 35% too narrow, by our tests."], "caution": "Some of these results are doubtful; see the notes after them.", "values": {"host_band_gap_eV": 6.28, "p_type_limit_above_valence_band_eV": null, "n_type_limit_below_conduction_band_eV": 1.38, "growth_for_these_limits": "the best for each doping", "are_only_lower_bounds": true}, "structure": {"cell": {"a": 5.304, "b": 13.34, "c": 5.34}, "sites": [["Ba", "4d", 0.2362, 0.1008, 0.25], ["Ge", "4d", 0.1994, 0.8234, 0.25], ["O", "4c", 0.941, 0.25, 0], ["F", "4d", 0.0809, 0.4093, 0.25], ["F", "4d", 0.4902, 0.2689, 0.25], ["F", "8e", 0.321, 0.5837, 0.517]], "relaxed_in": "r²SCAN", "starting_structure": "a guess, made by putting other elements into another crystal's structure, and relaxing or resizing it with learned potentials"}, "ground_state": {"method": "r²SCAN", "program": "our DFT code", "energy_above_hull_meV_per_atom": 0, "magnetic_order": "none"}, "notes_on_the_results": {"notes": ["Aligned by the mean electrostatic potential, HSE06's valence-band top lies 0.88 eV below r²SCAN's, and its conduction-band bottom 0.40 eV above r²SCAN's, whose gap is 5.00 eV with the supercell's settings. The chemical potentials are bounded by the crystal's competing phases, calculated in our DFT code with r²SCAN at 0 K, and by O₂ at 1000 K and 1 bar, with free energies from CODATA and the NIST-JANAF tables. Any lower form of its own formula is ignored.", "p-type limit: not settled, since a calculation gave no energy for interstitial F (+) and interstitial Ge (4+), which might pin first. The structures that did settle put it at 1.74 eV or more, counted from the valence-band top into the gap. With the Fermi level at that value, F on O (+) costs nothing. This is with chemical potentials, counted from the elements at 0 K, of −6.86 eV for Ba, −3.25 eV for Ge, −1.10 eV for O and −2.84 eV for F, in equilibrium with O₂ gas at 1000 K and 1 bar, solid BaF₂ from the Materials Project and solid GeO₂ from the Materials Project.", "In that growth, with the Fermi level at the valence-band top, the formation energies, in the order in which the donors would pin it, are −1.74 eV for F on O (+), −1.68 eV for the F vacancy (+), −2.06 eV for the O vacancy (2+), −1.24 eV for Ba on F (3+), −0.84 eV for Ge on F (3+), −0.24 eV for Ge on O (4+), 0.34 eV for interstitial Ge (3+, spin 1/2), 0.83 eV for Ba on O (4+), 1.10 eV for interstitial Ge (2+), 1.28 eV for interstitial Ba (2+), 2.51 eV for Ge on O (3+, spin 1/2), 2.00 eV for Ge on F (2+, spin 1/2), 3.35 eV for Ba on O (3+, spin 1/2), 1.14 eV for the O vacancy (+, spin 1/2), 2.53 eV for Ba on F (2+, spin 1/2), 3.65 eV for Ge on O (2+), 5.62 eV for Ba on O (2+), 3.85 eV for Ge on F (+), 5.57 eV for Ba on F (+), 5.68 eV for interstitial Ge (+, spin 1/2), 6.97 eV for Ge on O (+, spin 1/2) and 9.00 eV for Ba on O (+, spin 1/2). F on O (+) has 2 Ge at 1.98 Å, where O had 2 Ge at 1.81 Å.", "n-type limit: 1.38 eV, counted from the conduction-band bottom into the gap. With the Fermi level there, the Ba vacancy (2−) and O on F (−) cost nothing. This is in the growth that favours n-type doping most, with chemical potentials, counted from the elements at 0 K, of −5.28 eV for Ba, 0.00 eV for Ge, −2.77 eV for O and −3.64 eV for F, in equilibrium with elemental Ge and solid BaF₂ from the Materials Project.", "In that growth, with the Fermi level at the conduction-band bottom, the formation energies, in the order in which the acceptors would pin it, are −2.76 eV for the Ba vacancy (2−), −1.38 eV for O on F (−), −0.89 eV for the F vacancy (−), −2.94 eV for O on Ba (4−), −2.86 eV for the Ge vacancy (4−), −1.60 eV for F on Ba (3−), −0.80 eV for interstitial O (2−), −1.97 eV for F on Ge (5−), −0.56 eV for O on Ba (3−, spin 1/2), −0.16 eV for interstitial F (−), −0.10 eV for the Ge vacancy (3−, spin 1/2), −0.07 eV for O on Ge (6−), 0.19 eV for F on Ge (4−, spin 1/2), 1.75 eV for O on Ge (4−), 1.39 eV for F on Ba (2−, spin 1/2), 2.26 eV for Ge on F (3−, spin 1), 1.80 eV for O on Ba (2−), 2.91 eV for F on Ge (3−), 3.02 eV for O on Ge (3−, spin 1/2), 3.45 eV for Ge on O (2−), 3.79 eV for Ge on F (2−, spin 1/2), 2.00 eV for the Ba vacancy (−, spin 1/2), 2.14 eV for interstitial O (−, spin 1/2), 5.42 eV for O on Ge (2−), 6.21 eV for F on Ge (2−, spin 1/2), 4.01 eV for Ge on F (−), 4.27 eV for Ge on O (−, spin 1/2), 5.51 eV for O on Ba (−, spin 1/2), 6.33 eV for Ba on F (−), 7.44 eV for F on Ba (−), 9.63 eV for O on Ge (−, spin 1/2) and 11.90 eV for F on Ge (−). For Ba on O (2−) there is only a rough estimate from PBEsol, by which it would pin the Fermi level later. Around the Ba vacancy (2−), its 8 nearest F (at first 2.62 to 3.06 Å away) move about 0.1 Å outwards, and its 2 nearest O (at first 2.86 Å away) move about 0.1 Å outwards.", "HSE06 often falls short in a gap this wide. DD-RSH-CAM, a hybrid whose exact exchange follows the crystal's screening in r²SCAN, puts the band edges 9.3 eV apart, by our DFT code and without spin–orbit coupling. In oxides that is often 0.5 eV or more too wide. With its edges in place of HSE06's, the same defects would give an n-type limit of 2.40 eV. That can't be trusted across so large a difference, but the limits from HSE06 are probably too hopeful.", "F on Ba (+), F on Ge (+), O on Ba (2+), O on Ba (+), O on Ge (2+), O on Ge (+), Ge on F (5+), Ge on F (4+), Ge on O (6+), Ge on O (5+), Ge on Ba (2+) and Ge on Ba (+) are left out, since each doesn't hold that charge here, and takes electrons from the valence band or from distant atoms. O on Ge (5−), Ba on F (3−), Ba on F (2−), Ba on O (4−), Ba on O (3−), Ge on O (4−) and Ge on O (3−) are left out, since each doesn't hold that charge here, and gives electrons to the conduction band or to distant atoms. Whether a defect holds a charge was tested only in PBEsol or r²SCAN, so a state that is left out might be held with the Fermi level between r²SCAN's band edge and HSE06's. One of the runs for each of F on Ge (+), F on Ba (−) and F on Ge (−) gave no usable energy, so a cheaper form may have been missed."]}, "run_times": {"this_property": ["Our DFT code, r²SCAN single point (28 atoms, 36 k-points): 16 s on 4 vCPUs (AMD EPYC).", "Our DFT code, HSE06 single point with band energies (28 atoms, 18 k-points, bands at 2 k-points): 96 s on 16 vCPUs (Intel Xeon).", "Our DFT code, r²SCAN single point with band energies (28 atoms, 64 k-points, bands at 4 k-points): 31 s on 4 vCPUs (AMD EPYC).", "Our DFT code, r²SCAN DFPT Γ-point phonons, permittivity and Born charges with their ground state (28 atoms, 36 k-points, further k-points of its own for the field's response): 82 s on 16 vCPUs (Intel Xeon).", "pydefect, finite-size charge corrections, 209 runs: 2 to 4 s each on 4 vCPUs, summing to 8.1 min.", "Our DFT code, r²SCAN DFPT permittivity and Born charges with their ground state (28 atoms, 36 k-points, further k-points of its own for the field's response): 30 s on 16 vCPUs (AMD EPYC).", "Our DFT code, RPA@r²SCAN dielectric matrix at one q-point with its ground state (28 atoms, 2 k-points, 1,576 empty bands, 150 eV screening cutoff): 86 s on 16 vCPUs (Intel Xeon).", "Our DFT code, DD-RSH-CAM single point (28 atoms, 18 k-points): 1.8 min on 16 vCPUs (AMD EPYC).", "Our DFT code, DD-RSH-CAM's screened stand-in single point with band energies (28 atoms, 18 k-points, bands at 2 k-points): 1.9 min on 16 vCPUs (AMD EPYC).", "Its runs, timed or not, include those on the perfect crystal, and any on an element, but not those behind its hull of competing phases."]}}